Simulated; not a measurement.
{"formula": "Tl2SrHgBr6", "space_group": "R3", "property": "spin–orbit splittings at the band edges", "method": {"name": "r²SCAN with spin–orbit coupling", "program": "dft", "known_error": "In our tests on 11 semiconductors with no atom heavier than tellurium, r²SCAN's split-off energies were typically 5% under the measured ones (in Carrier and Wei, arXiv:cond-mat/0403409), while its gaps are usually too narrow, and its spin splittings have had only one test against measurement (Sakano et al., arXiv:1205.3005)."}, "notes": ["The bands, and so the gap, were made self-consistent with spin–orbit coupling, with no atom moved.", "Coordinates of k are in the reciprocal axes of the conventional cell.", "The remaining notes are on the crystal's structure and ground state.", "Without spin–orbit coupling, the gap in r²SCAN+rVV10 of a halide of Tl or Pb is typically about 10% too narrow."], "values": {"r²SCAN_gap_without_the_coupling_eV": 2.64, "r²SCAN_gap_with_the_coupling_eV": 2.59, "valence_top_at": "near k = (0.33, −0.17, 0.5)", "conduction_bottom_at": "Γ", "valence_spin_splitting_meV": 91, "conduction_spin_splitting_meV": 0, "conduction_spin_splitting_coefficient_α_eV_Å": "under 0.05"}, "structure": {"cell": {"a": 7.984, "c": 18.935}, "sites": [["Tl", "3a", 0, 0, 0], ["Tl", "3a", 0, 0, 0.4971], ["Sr", "3a", 0, 0, 0.7252], ["Hg", "3a", 0, 0, 0.2254], ["Br", "9b", 0.072, 0.3328, 0.2957], ["Br", "9b", 0.0829, 0.7192, 0.7985]], "relaxed_in": "r²SCAN+rVV10", "starting_structure": "a calculated one from the Alexandria database"}, "ground_state": {"method": "r²SCAN+rVV10", "program": "dft", "energy_above_hull_meV_per_atom": 80, "magnetic_order": "none"}, "notes_on_the_results": {"notes": ["Without the coupling, neither edge is a threefold level that lies clear of the other bands, so no split-off energy is given.", "Spins at the valence edge: the band's two branches lie 91 meV apart. The edge is a valley away from the k-points at which time reversal makes them meet, so it has no linear coefficient. Of such points the band comes nearest to the edge at the zone-boundary point k = (0, 0, 1.5), 20 meV lower, near which its branches part by 2αk, with α of 0.11 eV Å along [0 0 1] and 0.09 across it.", "Spins at the conduction edge: the band's two branches lie within 1 meV of each other. Near Γ they have no splitting that is linear in k, or one with a coefficient under 0.05 eV Å. The fit gives about 0.027, which is too small to be resolved here."]}, "run_times": {"this_property": ["r²SCAN single point, 2 runs (10 atoms): 7 s (3×3×3 k-mesh) and 19 s (5×5×5 k-mesh) on 4 vCPUs (Intel Xeon).", "r²SCAN single point with band energies, 3 runs (10 atoms, 3×3×3 k-mesh): from 13 s (bands at 15 k-points) to 20 s (bands at 47 k-points) on 4 vCPUs (Intel Xeon), summing to 47 s.", "r²SCAN+SOC single point with band energies (10 atoms, 3×3×3 k-mesh, with a search for the band edges over many further k-points): 16 s on 16 vCPUs (AMD EPYC).", "Together these used 9.1 vCPU-minutes."]}}